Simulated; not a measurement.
{"formula": "Ag2FeScO4", "space_group": "P-3m1", "property": "orbital make-up of the electronic states", "method": {"name": "r²SCAN+U (U = 2.5 eV on Fe), with Löwdin's projections of the states", "program": "our DFT code", "known_error": "In our tests on eleven compounds of Cr to Ni, VASP's U, which acts on other orbitals than our DFT code's, gave the d states 1 to 9 points more of the valence edge, in one made the lowest empty state another band's, and moved the d states' centre up by up to 0.4 eV and the anion's p down by up to 0.6 in the five where those were compared, while another choice of orbitals often changes a share by 10 to 60% of itself."}, "notes": ["Our DFT code projects the states on free atoms' orbitals, made orthogonal by Löwdin's method, and our own script averages over energy, so counts and shares are approximate.", "A shell's centre is the mean energy of the middle 80% of its filled states, over all its element's atoms, and its marks are the means around their 10% and 90% points. Its count includes its share of the bonds, so a formally empty shell has one too.", "What a shell has below the lowest energy that is counted, as in the 2s bands of N, O and F, is left out, so its count can be short.", "Energies are from the valence-band top, and states are counted down to −12 eV. A shell may have gaps between its marks, so its centre is a mean and needn't be a level. Weight in a distant band can pull a mark far out, and the centre too.", "The U lowers the filled states of the shell that it acts on and raises the empty ones, so these figures depend on its size.", "The shares of the highest filled and the lowest empty state are means over any states that are degenerate with them. Those within 0.3 eV can differ, since a flatter band nearby can outweigh that state.", "The rest of the states lies in shells that aren't named, such as most elements' outer s, or in no orbital, as between the atoms. Most metals' empty p shells aren't projected on, so their neighbours' counts and shares take in part of that weight.", "The d shell of Sc is wide enough to take in part of the neighbours' states, so its weight in the filled states can be too high.", "The remaining notes are on the crystal's structure and ground state.", "In our tests on oxides, the gap in r²SCAN with a U missed measured ones by 0.5 eV on average, and was about as often too wide as too narrow.", "r²SCAN+U can choose the wrong magnetic order, or give one to a crystal that really has none."], "caution": "The crystal's structure or ground state is in some doubt; see the notes after the results.", "values": {"filled_shells": {"Ag 4d": {"electrons_per_atom": 9.7, "centre_eV": -3.08, "lower_mark_eV": -4.6, "upper_mark_eV": -1.4}, "Fe 3d": {"electrons_per_atom": 5.6, "centre_eV": -6.32, "lower_mark_eV": -7.5, "upper_mark_eV": -2.5}, "Sc 3d": {"electrons_per_atom": 1.2, "centre_eV": -3.47, "lower_mark_eV": -5.1, "upper_mark_eV": -1.7}, "O 2p": {"electrons_per_atom": 5.1, "centre_eV": -3.23, "lower_mark_eV": -5.6, "upper_mark_eV": -1.1}}, "shares_within_0.3_eV_of_the_valence_band_top_percent": {"Ag 4d": 42, "O 2p": 42, "Fe 3d": 5, "Sc 3d": 1, "the rest": 10}, "shares_within_0.3_eV_of_the_conduction_band_bottom_percent": {"Fe 3d": 87, "O 2p": 5, "Ag 4d": 1, "the rest": 6}, "shares_of_the_highest_filled_state_percent": {"O 2p": 44, "Ag 4d": 42, "Fe 3d": 4, "Sc 3d": 1, "the rest": 9}, "shares_of_the_lowest_empty_state_percent": {"Fe 3d": 52, "Ag 4d": 10, "O 2p": 4, "Sc 3d": 3, "the rest": 31}}, "structure": {"cell": {"a": 3.129, "c": 12.405}, "sites": [["Ag", "2d", "1/3", "2/3", 0.2472], ["Fe", "1a", 0, 0, 0], ["Sc", "1b", 0, 0, 0.5], ["O", "2d", "1/3", "2/3", 0.0793], ["O", "2d", "1/3", "2/3", 0.4149]], "relaxed_in": "r²SCAN+U (U = 2.5 eV on Fe)", "starting_structure": "a calculated one from the Open Quantum Materials Database"}, "ground_state": {"method": "r²SCAN+U", "program": "our DFT code", "energy_above_hull_meV_per_atom": 13, "magnetic_order": "antiferromagnetic"}, "notes_on_the_results": {"notes": ["The remaining notes are on the crystal's structure and ground state.", "In its magnetic order, a distortion shifts atoms by up to 0.01 Å, which is averaged out in the structure that is given."]}, "run_times": {"this_property": ["Our DFT code, r²SCAN+U single point with density of states (32 atoms, 80 k-points, 810-point k-mesh for the density of states, spin-polarised): 1.7 min on 16 vCPUs (AMD EPYC)."]}}